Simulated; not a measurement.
{"step": "Si–H → bare Si + H on a nearby anion, in a cell of charge +1", "site": "a dangling bond on Si, backed by three C", "place": "0.7 Å into the 4H-SiC from interface 1, the Si face, (0001), of 4H-SiC under nitrided SiO₂", "stack": "nitrided SiO₂ on the polar faces of 4H-SiC", "series": ["H that leaves one passivated site, to end on a nearby anion (at H183, a dangling bond on Si, backed by three C) in a stack of nitrided SiO₂ on the polar faces of 4H-SiC, by the charge"], "model": "The clean cell has 283 atoms and is 11.1 × 11.1 Å in the plane. It repeats 15 Å of 4H-SiC and 12 Å of amorphous SiO₂, with no vacuum. In the plane the 4H-SiC has r²SCAN's lattice constant (a = 3.078 Å). The film is one small, fully bonded network of about 2.3 g/cm³, which stands in for the glass. It has five N atoms near interface 1, but its band edges and permittivity are taken as the pure oxide's. Interface 1 has six Si–O and five Si–N bonds to the film, with one C adatom on three Si. Interface 2 has three C–Si and three C–O bonds to the film, with eight threefold N atoms in place of C. The cell is one of 48 networks that were annealed by switching bonds under a model of springs, with three H atoms on chosen sorts of site. The learned potential PET-MAD relaxed the lowest, and r²SCAN chose among eight for a low energy, a clean gap, a small field in the channel and a usual density. The cell was aged until 47 anneals and pushes with PET-MAD proposed nothing that r²SCAN put 0.01 eV lower. r²SCAN then relaxed its atoms and its period. A real interface has many local structures, and this is only one.", "method": "Plane-wave PAW DFT in our DFT code, with waves that fade out about a cutoff of 510 eV and end at 561, the one k-point (¼, ¼, ¼) and 0.01 eV of Gaussian smearing. A model of springs sketched routes for this step, with its possible partners and the sides from which they meet. A learned potential followed those, and proposed 4 routes. The meta-GGA r²SCAN took a single point at each one's top, and relaxed the ends of the lowest 1, with all atoms free in a fixed lattice. It ran a climbing-image nudged elastic band of five inner images on 1 of them. The screened hybrid HSE06 then relaxed that route's ends and band again. The values in the double range-separated hybrid HISS are single points on HSE06's structures. A charge's periodic images are removed by this study's own solution of Komsa and Pasquarello's model for layered dielectrics. A band edge is the bulk's in the same functional, lined up by the potential in its layer. Every functional's start, top and end were solved with a search for lower electronic states. This is one step at one site of one model, and another mechanism can be lower. The energies have no vibrations, tunnelling or temperature.", "known_errors": "Against 10 measured activation energies of H₂'s reaction with dangling bonds and of the H's loss, with zero-point terms, HSE06 was 0.35 eV off on average (16% of their size). That missed our marks, but beat predicting no change between like cases. The others' mean misses were: HISS 0.36 eV (17%), r²SCAN 0.39 eV (18%). At the Si and Ge of a channel, its barriers counted from H₂ in the gas were on average 0.33 eV too low (21%), and its energies to free an H atom 0.48 eV too high (18%). Some of the measured barriers count from H₂ dissolved in the oxide, which could move that first error by 0.1 eV (6%) either way. Those are all in Si, SiGe, SiC or SiO₂, and no other material's, passivant's or step's energy was checked. In 162 cases drawn at random, a wider search from another seed found a top over 0.1 eV lower in r²SCAN for 11, by up to 1.05 eV (65% of its barrier). In 124 cases, VASP's r²SCAN barrier on the same structures differed by 0.01 eV on average (0.9%).", "notes": ["In HSE06, HISS and r²SCAN the start has a hole in the stack's own bands, or on atoms further from the site. Its energy then may depend on this thin cell, so no barrier or reaction energy uses it."], "conventions": "The reaction energy is the end's less the start's. Each is this route's own local minimum, with the reactants or the products side by side, and their lowest form can lie well under it. Atoms keep their numbers in the clean stack, but for added ones and the site's own H, which follow those, and z runs across the layers. Each near atom is given in one periodic image, so a bond may cross the cell's edge. An IAO charge is an atom's charge in our DFT code's intrinsic atomic orbitals. This thin cell's gap is wider than the bulk's, so it can hold a carrier on atoms that it would leave in a thick layer.", "bonds_in_HSE06": {"broken": ["Si177–H284"], "formed": ["N186–H284"]}, "reverse_barrier_eV": {"HSE06": 0.97, "HISS": 1.17, "r²SCAN": 0.82}, "eV over the neutral passivated site alone and a hole at the valence edge of 4H-SiC": {"top": {"HSE06": 1.36, "HISS": 1.29, "r²SCAN": 1.65}, "end": {"HSE06": 0.39, "HISS": 0.13, "r²SCAN": 0.83}}, "paths": {"HSE06": {"distance_along_it_angstrom": [0.0, 0.39, 0.84, 1.21, 1.61, 1.98, 2.34], "uncorrected_energy_eV": [0.0, 0.09, 0.52, 0.99, 0.54, 0.06, 0.0], "lengths_angstrom": {"Si177–H284": [1.48, 1.47, 1.49, 1.73, 2.04, 2.37, 2.53], "N186–H284": [2.84, 2.56, 2.14, 1.71, 1.21, 1.04, 1.03]}}, "r²SCAN": {"distance_along_it_angstrom": [0.0, 0.39, 0.89, 1.3, 1.67, 2.04, 2.38], "uncorrected_energy_eV": [0.0, 0.09, 0.63, 1.26, 0.77, 0.44, 0.41], "lengths_angstrom": {"Si177–H284": [1.48, 1.47, 1.49, 1.79, 2.11, 2.42, 2.53], "N186–H284": [2.84, 2.56, 2.08, 1.59, 1.16, 1.04, 1.04]}}}, "hydrogen's_vibrations_in_r²SCAN": {"moving_atoms_with_all_others_held": ["H284"], "harmonic_modes_per_cm": {"start": [771, 803, 2198], "top": ["1062i", 957, 1145], "end": [1019, 1091, 3037]}, "zero_point_energy_to_add_eV": {"barrier": {"H": -0.104, "D": -0.073}, "reverse_barrier": {"H": -0.189, "D": -0.134}, "reaction_energy": {"H": 0.085, "D": 0.06}}}, "rates": {"about": "Estimates as (kT/h) exp(−barrier/kT), with any zero-point term above, and with no entropy or tunnelling. They are for atoms that already lie as at that end, so the supply of a reactant isn't in them. A barrier under 0.15 eV has none, nor has a path with no top between its ends, or an end that is held or that lies over a dip. The isotope ratio is from the harmonic partition functions of the modes above. An error of 0.1 eV is a factor of 18 at 125 °C, and of 6 at 400 °C.", "reverse at 125 °C": {"log10_per_second": {"HSE06": 3.0, "HISS": 0.5, "r²SCAN": 4.9}, "spread_in_decades": 4.4, "rate_over_that_with_D_for_every_moving_H": 5.0}, "reverse at 400 °C": {"log10_per_second": {"HSE06": 7.3, "HISS": 5.8, "r²SCAN": 8.4}, "spread_in_decades": 2.6, "rate_over_that_with_D_for_every_moving_H": 2.6}}, "electrons_in_HSE06": {"gap of 4H-SiC, eV": 3.13, "start": {"iao_charges": {"H284": -0.1, "Si177": 0.9, "N186": -1.13}, "hirshfeld_spins": {"C122": 0.02, "C91": 0.02, "C92": 0.02, "C94": 0.02}}, "top": {"iao_charges": {"H284": 0.05, "Si177": 0.95, "N186": -0.95}, "hirshfeld_spins": {"N186": 0.25, "Si177": 0.19, "H284": 0.17, "C163": 0.06}, "localised orbitals over the valence edge of 4H-SiC": [{"eV": 0.27, "spin": "down", "filling": 0.0, "largest_shares": {"H284": 0.26, "N186": 0.21, "Si177": 0.12, "C163": 0.06}}]}, "end": {"iao_charges": {"H284": 0.32, "Si177": 0.72, "N186": -0.94}, "hirshfeld_spins": {"Si177": 0.54}, "localised orbitals over the valence edge of 4H-SiC": [{"eV": 0.28, "spin": "up", "filling": 1.0, "largest_shares": {"Si177": 0.41, "H284": 0.1, "C164": 0.07, "C163": 0.07}}, {"eV": 2.54, "spin": "down", "filling": 0.0, "largest_shares": {"Si177": 0.4, "H284": 0.1}}]}}, "ends_in_HSE06": {"start": [{"atom": "H284", "bonds_angstrom": {"Si177": 1.479}}, {"atom": "Si177", "bonds_angstrom": {"H284": 1.479, "C163": 1.897, "C161": 1.898, "C164": 1.901}, "bond_angles_degrees": [107.5, 108.5, 109.5, 109.8, 110.4, 111.2]}, {"atom": "N186", "bonds_angstrom": {"Si210": 1.724, "Si179": 1.726, "Si205": 1.735}, "bond_angles_degrees": [111.8, 112.9, 126.7]}], "end": [{"atom": "H284", "bonds_angstrom": {"N186": 1.035}}, {"atom": "Si177", "bonds_angstrom": {"C161": 1.882, "C164": 1.89, "C163": 1.895}, "bond_angles_degrees": [110.3, 111.3, 113.4]}, {"atom": "N186", "bonds_angstrom": {"H284": 1.035, "Si210": 1.813, "Si205": 1.841, "Si179": 1.869}, "bond_angles_degrees": [102.2, 102.9, 106.8, 108.6, 112.1, 122.1]}]}, "near_atoms_in_HSE06_angstrom": {"start": {"H284": [-1.0, 0.02, 0.13], "N186": [1.8, -0.46, 0.35], "Si177": [-1.01, 0.02, -1.35], "C163": [0.29, -1.18, -2.02], "Si179": [1.97, -0.66, -1.36], "Si210": [1.29, -1.92, 1.11], "O251": [0.84, 2.5, 0.25], "C164": [-0.6, 1.77, -1.98], "O232": [0.26, -2.79, 0.21], "O226": [0.52, -1.47, 2.43], "Si180": [1.09, 2.31, -1.37], "Si205": [2.77, 0.54, 1.38], "Si176": [-0.04, -2.91, -1.4], "C165": [2.4, 1.07, -1.94], "C161": [-2.74, -0.52, -1.91], "O273": [2.08, 1.46, 2.5], "O282": [2.66, -2.79, 1.36], "O278": [3.42, -0.56, 2.39], "Si148": [0.28, -1.19, -3.88], "N185": [4.12, 1.18, 0.49], "C153": [3.26, -1.99, -1.88], "Si149": [-0.59, 1.76, -3.86], "Si146": [-2.72, -0.49, -3.82], "Si211": [4.0, -1.98, 1.86]}, "top, those over 0.1 Å from the start": {"H284": [0.0, 0.0, 0.0], "N186": [1.62, -0.41, 0.33], "Si177": [-0.92, 0.02, -1.46], "O278": [3.32, -0.57, 2.34]}, "end, those over 0.1 Å from the start": {"H284": [0.77, 0.1, 0.38], "N186": [1.68, -0.4, 0.38]}}, "run_times": ["r²SCAN relaxation in our DFT code (283 atoms): 42 s on 16 vCPUs (AMD EPYC).", "r²SCAN single point with a search for lower states in our DFT code (283 atoms): 96 s on 16 vCPUs (AMD EPYC).", "sketches of the reaction's routes from a model of springs: 5 s on 2 vCPUs (AMD EPYC).", "searches for saddles and their ends with a learned potential, and not DFT (283 atoms): 28 s on one shared H100.", "r²SCAN single point in our DFT code, 4 runs (283 atoms): 67 to 108 s each on 16 vCPUs (AMD EPYC, Intel Xeon).", "r²SCAN relaxation of a reaction's end in our DFT code, 2 runs (283 atoms): 94 to 96 s each on 16 vCPUs (AMD EPYC).", "r²SCAN elastic band in our DFT code (283 atoms): 2,928 s on 16 vCPUs (AMD EPYC).", "r²SCAN single point with a search for lower states in our DFT code, 3 runs (283 atoms): 13 to 17 s each on one H100.", "HSE06 relaxation in our DFT code (283 atoms): 272 s on 16 vCPUs (AMD EPYC).", "HSE06 single point with a search for lower states in our DFT code, 4 runs (283 atoms): 34 to 46 s each on one H100.", "HSE06 relaxation of a reaction's end in our DFT code, 2 runs (283 atoms): 17 s each on one H100.", "HSE06 elastic band in our DFT code (283 atoms): 170 s on one H100.", "HISS single point with a search for lower states in our DFT code, 3 runs (283 atoms): 47 to 61 s each on one H100.", "HISS single point with a search for lower states in our DFT code (283 atoms): 56 s on one H200.", "r²SCAN displacements of hydrogen in our DFT code, 3 runs (283 atoms): 420 to 486 s each on 16 vCPUs (AMD EPYC 9755, Intel Xeon 6975P-C)."]}